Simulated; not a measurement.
{"title": "The resistivity that Pt2Al3's own point defects add", "method": "Plane-wave PAW DFT, at 570 eV with a Fermi–Dirac smearing of 0.1 eV. In a small cell of 90 sites, r²SCAN relaxed each defect from one or more shaken starts with no symmetry, and the lowest end was searched for lower electronic and magnetic states in each functional but LAK, which is run without spin, and only where r²SCAN finds no moment. A moment that gains under 0.01 eV is dropped. That form, and up to two within 0.2 eV of it, were then relaxed with their symmetry held in a large cell of 180 sites at the crystal's own lattice, which chose between them. The resistivity is that of a lone defect in the infinite metal, to all orders in the large cell's self-consistent potential (on 3×3×3 k-points), and is averaged over its equivalent sites and orientations. One at.% is one defect for each 100 of the crystal's atoms. PBEsol, RPBE and LAK take the same structure, scaled to their own volume of the crystal. It's the cold, dilute limit, with no phonons, clusters or Kondo effect, and with no spin–orbit coupling unless that is named.", "our tests": "In our r²SCAN tests on about ten symmetric defects in six good metals, a denser mesh or a smearing of 0.04 eV changed the resistivity by at most 2%, and a cell of half the size by at most 4% (or 5% for one very weak scatterer). On 28 impurities' places, about twice as many fresh starts of the same kinds found nothing lower by more than about 0.01 eV, but other kinds of start often did. The functionals' spread is no bound on the error.", "lab check": "This method passed its lab check on elemental metals. The main method differed from the measured residual resistivities of 67 solutes and vacancies, in 12 elemental metals, by 30% on average, where our limit for passing is 35%. The 6 vacancies were off by a factor of 1.6 on average (5 too high), and the 12 solutes in cobalt by a factor of 1.6 on average (11 too low). The worst was a magnetic solute, too low by a factor of 4.9 in r²SCAN, but within a quarter in three other functionals. The main method differed from 6 less certain values, among them Ru's only two, by a factor of 2.3 on average. We found no measurement for Rh, Ir or a compound.", "host": {"formula": "Pt2Al3", "structure": "space group P-3m1", "space group": "P-3m1 (164)", "a, b and c in r²SCAN, Å": [4.211, 4.211, 5.194]}, "defects": [{"defect": "Al between the sites", "the added resistivity in the dilute limit, in µΩ·cm per at.%, as a mean over directions": {"r²SCAN": 4.64, "PBEsol": 4.51, "RPBE": 4.7, "LAK": 4.7}, "the methods' range, as % of their mean": 4, "that resistivity along each axis, in r²SCAN": {"a": 2.76, "c": 8.42}, "that resistivity from the small cell, in r²SCAN": {"relaxed": 5.21, "relaxed, with spin–orbit coupling": 5.96}, "the relaxed defect, in r²SCAN": {"nearest atoms' distances from it, Å (and those of their sites in the perfect crystal)": ["6 Al at 2.71 (2.55)", "2 Al at 2.87 (2.60)", "6 Pt at 2.88 (2.99)"], "largest move of a host atom, Å": 0.28, "swelling of the crystal at a fixed number of sites, Å³, from the stress": 5.8, "Bader charge, e": 1.78, "host atoms' median Bader charges, e": {"Pt": -3.21}}, "search": {"starts": 1}}, {"defect": "Pt between the sites", "the added resistivity in the dilute limit, in µΩ·cm per at.%, as a mean over directions": {"r²SCAN": 17.3, "PBEsol": 16.6, "RPBE": 15.6, "LAK": 18.0}, "the methods' range, as % of their mean": 14, "that resistivity along each axis, in r²SCAN": {"a": 13.8, "c": 24.5}, "that resistivity from the small cell, in r²SCAN": {"relaxed": 17.7, "relaxed, with spin–orbit coupling": 27.1}, "the relaxed defect, in r²SCAN": {"nearest atoms' distances from it, Å (and those of their sites in the perfect crystal)": ["6 Al at 2.66 (2.55)", "2 Al at 2.74 (2.60)", "6 Pt at 2.97 (2.99)"], "largest move of a host atom, Å": 0.14, "swelling of the crystal at a fixed number of sites, Å³, from the stress": 5.7, "Bader charge, e": -1.65, "host atoms' median Bader charges, e": {"Pt": -3.21}}, "search": {"starts": 1}, "doubts": ["Some of these results are doubtful; see the notes after them."], "notes_on_the_results": {"doubts": ["Spin–orbit coupling, which these values lack, raises the small cell's by 53%."]}}, {"defect": "a vacancy on the Al site 1a", "the added resistivity in the dilute limit, in µΩ·cm per at.%, as a mean over directions": {"r²SCAN": 16.5, "PBEsol": 15.3, "RPBE": 15.9, "LAK": 17.4}, "the methods' range, as % of their mean": 13, "that resistivity along each axis, in r²SCAN": {"a": 12.5, "c": 24.3}, "that resistivity from the small cell, in r²SCAN": {"relaxed": 17.2, "with the host's atoms left on their sites": 22.8, "relaxed, with spin–orbit coupling": 20.4}, "the relaxed defect, in r²SCAN": {"nearest atoms' distances from the empty site, Å (and those of their sites in the perfect crystal)": ["6 Pt at 2.58 (2.58)", "6 Al at 2.98 (3.04)"], "largest move of a host atom, Å": 0.06, "swelling of the crystal at a fixed number of sites, Å³, from the stress": -5.7}, "search": {"starts": 1}, "doubts": ["Some of these results are doubtful; see the notes after them."], "notes_on_the_results": {"doubts": ["Spin–orbit coupling, which these values lack, raises the small cell's by 19%."]}}, {"defect": "a vacancy on the Al site 2d", "the added resistivity in the dilute limit, in µΩ·cm per at.%, as a mean over directions": {"r²SCAN": 13.8, "PBEsol": 12.7, "RPBE": 12.9, "LAK": 14.7}, "the methods' range, as % of their mean": 15, "that resistivity along each axis, in r²SCAN": {"a": 8.91, "c": 23.7}, "that resistivity from the small cell, in r²SCAN": {"relaxed": 14.8, "with the host's atoms left on their sites": 31.0, "relaxed, with spin–orbit coupling": 16.7}, "the relaxed defect, in r²SCAN": {"nearest atoms' distances from the empty site, Å (and those of their sites in the perfect crystal)": ["1 Pt at 2.63 (2.50)", "1 Pt at 2.68 (2.70)", "3 Al at 2.69 (2.87)", "3 Pt at 2.71 (2.62)", "3 Al at 2.92 (3.04)"], "largest move of a host atom, Å": 0.18, "swelling of the crystal at a fixed number of sites, Å³, from the stress": -2.7}, "search": {"starts": 1}}, {"defect": "a vacancy on the Pt site", "the added resistivity in the dilute limit, in µΩ·cm per at.%, as a mean over directions": {"r²SCAN": 14.5, "PBEsol": 13.6, "RPBE": 13.4, "LAK": 14.4}, "the methods' range, as % of their mean": 8, "that resistivity along each axis, in r²SCAN": {"a": 10.6, "c": 22.4}, "that resistivity from the small cell, in r²SCAN": {"relaxed": 14.3, "with the host's atoms left on their sites": 12.4, "relaxed, with spin–orbit coupling": 17.5}, "the relaxed defect, in r²SCAN": {"nearest atoms' distances from the empty site, Å (and those of their sites in the perfect crystal)": ["1 Al at 2.46 (2.50)", "3 Al at 2.56 (2.58)", "1 Al at 2.62 (2.70)", "3 Al at 2.66 (2.62)", "3 Pt at 2.95 (2.98)"], "largest move of a host atom, Å": 0.1, "swelling of the crystal at a fixed number of sites, Å³, from the stress": -3.8}, "search": {"starts": 1}, "doubts": ["Some of these results are doubtful; see the notes after them."], "notes_on_the_results": {"doubts": ["Spin–orbit coupling, which these values lack, raises the small cell's by 22%."]}}, {"defect": "Al on the Pt site", "the added resistivity in the dilute limit, in µΩ·cm per at.%, as a mean over directions": {"r²SCAN": 9.25, "PBEsol": 8.87, "RPBE": 8.84, "LAK": 9.55}, "the methods' range, as % of their mean": 8, "that resistivity along each axis, in r²SCAN": {"a": 5.35, "c": 17.0}, "that resistivity from the small cell, in r²SCAN": {"relaxed": 9.94, "with the host's atoms left on their sites": 15.2, "relaxed, with spin–orbit coupling": 11.2}, "the relaxed defect, in r²SCAN": {"nearest atoms' distances from it, Å (and those of their sites in the perfect crystal)": ["1 Al at 2.65 (2.55)", "1 Al at 2.66 (2.65)", "3 Al at 2.70 (2.53)", "3 Pt at 2.77 (2.90)", "3 Al at 2.84 (2.68)"], "largest move of a host atom, Å": 0.2, "distance from the site's middle, Å": 0.15, "swelling of the crystal at a fixed number of sites, Å³, from the stress": 5.0, "Bader charge, e": 0.45, "host atoms' median Bader charges, e": {"Pt": -3.21}}, "search": {"starts": 1}}, {"defect": "Pt on the Al site 1a", "the added resistivity in the dilute limit, in µΩ·cm per at.%, as a mean over directions": {"r²SCAN": 24.4, "PBEsol": 23.4, "RPBE": 23.1, "LAK": 25.3}, "the methods' range, as % of their mean": 9, "that resistivity along each axis, in r²SCAN": {"a": 18.3, "c": 36.7}, "that resistivity from the small cell, in r²SCAN": {"relaxed": 25.1, "with the host's atoms left on their sites": 34.4, "relaxed, with spin–orbit coupling": 34.2}, "the relaxed defect, in r²SCAN": {"nearest atoms' distances from it, Å (and those of their sites in the perfect crystal)": ["3 Pt at 2.65 (2.47)", "3 Al at 2.69 (2.80)", "3 Pt at 2.78 (2.76)", "3 Al at 3.26 (3.33)"], "largest move of a host atom, Å": 0.19, "distance from the site's middle, Å": 0.44, "swelling of the crystal at a fixed number of sites, Å³, from the stress": 4.2, "Bader charge, e": -0.88, "host atoms' median Bader charges, e": {"Pt": -3.19}}, "search": {"starts": 1}, "doubts": ["Some of these results are doubtful; see the notes after them."], "notes_on_the_results": {"doubts": ["Spin–orbit coupling, which these values lack, raises the small cell's by 36%."]}}, {"defect": "Pt on the Al site 2d", "the added resistivity in the dilute limit, in µΩ·cm per at.%, as a mean over directions": {"r²SCAN": 24.1, "PBEsol": 22.8, "RPBE": 22.3, "LAK": 25.2}, "the methods' range, as % of their mean": 12, "that resistivity along each axis, in r²SCAN": {"a": 14.6, "c": 42.9}, "that resistivity from the small cell, in r²SCAN": {"relaxed": 25.2, "with the host's atoms left on their sites": 54.6, "relaxed, with spin–orbit coupling": 30.1}, "the relaxed defect, in r²SCAN": {"nearest atoms' distances from it, Å (and those of their sites in the perfect crystal)": ["3 Al at 2.67 (2.84)", "1 Pt at 2.68 (2.43)", "3 Pt at 2.79 (2.64)", "1 Pt at 2.79 (2.76)", "3 Al at 2.94 (3.09)"], "largest move of a host atom, Å": 0.25, "distance from the site's middle, Å": 0.07, "swelling of the crystal at a fixed number of sites, Å³, from the stress": 3.0, "Bader charge, e": -1.11, "host atoms' median Bader charges, e": {"Pt": -3.19}}, "search": {"starts": 1}, "doubts": ["Some of these results are doubtful; see the notes after them."], "notes_on_the_results": {"doubts": ["Spin–orbit coupling, which these values lack, raises the small cell's by 19%."]}}], "off its composition": {"about": "The host's chemical potentials are those of dilute vacancies and antisites (and of any self-interstitials that were calculated) at a low temperature. An excess is held by the commonest of them, as long as that has under 2% of its sites at 400 °C. Near that limit, or near a switch, several defects share it. In our tests the given value was then up to 45% off at that limit, and up to severalfold or more at a switch. No second phase is allowed for, so a real compound may not get that far off its composition.", "energies of formation at the exact composition, eV": {"Al between the sites": {"r²SCAN": 1.49, "PBEsol": 1.24, "RPBE": 1.37}, "Pt between the sites": {"r²SCAN": 1.49, "PBEsol": 1.24, "RPBE": 1.37}, "a vacancy on the Al site 1a": {"r²SCAN": 1.76, "PBEsol": 1.86, "RPBE": 1.48}, "a vacancy on the Al site 2d": {"r²SCAN": 2.17, "PBEsol": 2.19, "RPBE": 1.84}, "a vacancy on the Pt site": {"r²SCAN": 1.65, "PBEsol": 1.53, "RPBE": 1.42}, "Al on the Pt site": {"r²SCAN": 1.85, "PBEsol": 1.69, "RPBE": 1.62}, "Pt on the Al site 1a": {"r²SCAN": 2.94, "PBEsol": 2.85, "RPBE": 2.63}, "Pt on the Al site 2d": {"r²SCAN": 2.73, "PBEsol": 2.58, "RPBE": 2.41}}, "an excess of Pt": {"is held by": {"r²SCAN": "Pt between the sites", "PBEsol": "Pt between the sites", "RPBE": "Pt between the sites"}, "added resistivity in the dilute limit, µΩ·cm for each at.% more Pt": {"r²SCAN": 28.8, "PBEsol": 27.7, "RPBE": 26.0}}, "the switch for Al": "As the excess grows another defect takes it over, unless a second phase forms first. In equilibrium at 400 °C, with no vibrations, the fraction of their sites that each has at that switch is about 4e-10 in r²SCAN and 1e-07 in PBEsol. In RPBE there's more than one switch, as between about 2e-10 and 5e-09 the excess is held by a vacancy on the Pt site, which adds 22.3 µΩ·cm for each at.%. The values that follow are for below the first switch and above the last.", "an excess of Al, below the switch": {"is held by": {"r²SCAN": "Al between the sites", "PBEsol": "Al between the sites", "RPBE": "Al between the sites"}, "added resistivity in the dilute limit, µΩ·cm for each at.% more Al": {"r²SCAN": 11.6, "PBEsol": 11.3, "RPBE": 11.8}}, "an excess of Al, above the switch": {"is held by": {"r²SCAN": "Al on the Pt site", "PBEsol": "Al on the Pt site", "RPBE": "Al on the Pt site"}, "added resistivity in the dilute limit, µΩ·cm for each at.% more Al": {"r²SCAN": 9.25, "PBEsol": 8.87, "RPBE": 8.84}}}, "series": ["The resistivity of compounds for wiring that are off their composition", "The resistivity of self-interstitials in conductors for wiring", "The resistivity of vacancies in conductors for wiring", "The resistivity of antisites in conductors for wiring"], "structures, in r²SCAN": {"crystal": {"primitive vectors, Å": [[4.2111, 0.0, 0.0], [-2.1056, 3.6469, 0.0], [0.0, 0.0, 5.194]], "atoms, Å": ["Al 0 0 0", "Al 0 2.4313 3.3609", "Al 2.1056 1.2156 1.8331", "Pt 0 2.4313 0.8637", "Pt 2.1056 1.2156 4.3303"], "supercell, in primitive vectors": [[4, 2, -1], [-2, -4, -1], [-2, 2, -1]]}, "Al between the sites": {"place in the crystal, Å": [0.0, 0.0, 2.597], "nearest atoms, from there": ["Al 0 0 0", "Al 2.238 -1.292 0.799", "Al 0 2.584 0.799", "Al 2.238 1.292 -0.799", "Al -2.238 -1.292 0.799", "Al 0 -2.584 -0.799", "Al -2.238 1.292 -0.799", "Al 0 0 2.874", "Al 0 0 -2.874", "Pt 2.027 -1.17 -1.678", "Pt 0 2.34 -1.678", "Pt 2.027 1.17 1.678", "Pt -2.027 -1.17 -1.678", "Pt 0 -2.34 1.678", "Pt -2.027 1.17 1.678", "Pt -2.112 -1.219 3.472", "Pt 0 -2.439 -3.472", "Pt -2.112 1.219 -3.472", "Pt 2.112 -1.219 3.472", "Pt 0 2.439 3.472", "Pt 2.112 1.219 -3.472"]}, "Pt between the sites": {"place in the crystal, Å": [0.0, 0.0, 2.597], "nearest atoms, from there": ["Pt 0 0 0", "Al 2.196 -1.268 0.789", "Al 0 2.536 0.789", "Al 2.196 1.268 -0.789", "Al -2.196 -1.268 0.789", "Al 0 -2.536 -0.789", "Al -2.196 1.268 -0.789", "Al 0 0 2.74", "Al 0 0 -2.74", "Pt 2.098 -1.212 -1.72", "Pt 0 2.423 -1.72", "Pt 2.098 1.212 1.72", "Pt -2.098 -1.212 -1.72", "Pt 0 -2.423 1.72", "Pt -2.098 1.212 1.72", "Pt -2.107 -1.216 3.462", "Pt 0 -2.433 -3.462", "Pt -2.107 1.216 -3.462", "Pt 2.107 -1.216 3.462", "Pt 0 2.433 3.462", "Pt 2.107 1.216 -3.462", "Al 0 4.877 -0.768", "Al 4.223 -2.438 -0.768", "Al 4.223 2.438 0.768", "Al 0 -4.877 0.768", "Al -4.223 -2.438 -0.768", "Al -4.223 2.438 0.768"]}, "a vacancy on the Al site 1a": {"place in the crystal, Å": [0.0, 0.0, 0.0], "nearest atoms, from there": ["Pt 2.103 -1.214 0.862", "Pt 0 -2.428 -0.862", "Pt -2.103 1.214 -0.862", "Pt 2.103 1.214 -0.862", "Pt 0 2.428 0.862", "Pt -2.103 -1.214 0.862", "Al -2.055 -1.186 -1.805", "Al 2.055 -1.186 -1.805", "Al 0 2.373 -1.805", "Al 2.055 1.186 1.805", "Al 0 -2.373 1.805", "Al -2.055 1.186 1.805", "Al 2.097 -1.211 3.355", "Al 0 -2.421 -3.355", "Al -2.097 1.211 -3.355", "Al 2.097 1.211 -3.355", "Al 0 2.421 3.355", "Al -2.097 -1.211 3.355", "Al -2.097 3.632 0", "Al 2.097 -3.632 0", "Al 2.097 3.632 0", "Al 4.193 0 0", "Al -2.097 -3.632 0", "Al -4.193 0 0"]}, "a vacancy on the Al site 2d": {"place in the crystal, Å": [0.0, 2.431, 3.361], "nearest atoms, from there": ["Pt 0 0 -2.626", "Pt 0 0 2.679", "Al 0 2.262 -1.464", "Al 1.959 -1.131 -1.464", "Al -1.959 -1.131 -1.464", "Pt 0 2.516 1.004", "Pt 2.179 -1.258 1.004", "Pt -2.179 -1.258 1.004", "Al 0 -2.372 1.703", "Al -2.054 1.186 1.703", "Al 2.054 1.186 1.703", "Al -2.105 1.216 -3.356", "Al 2.105 1.216 -3.356", "Al 0 -2.431 -3.356", "Al -2.084 3.645 -0.006", "Al 2.115 -3.627 -0.006", "Al 2.084 3.645 -0.006", "Al 4.198 -0.018 -0.006", "Al -2.115 -3.627 -0.006", "Al -4.198 -0.018 -0.006", "Al -2.091 -1.207 3.656", "Al 2.091 -1.207 3.656", "Al 0 2.415 3.656"]}, "a vacancy on the Pt site": {"place in the crystal, Å": [0.0, 2.431, 0.864], "nearest atoms, from there": ["Al 0 0 2.455", "Al -2.062 1.191 -0.948", "Al 2.062 1.191 -0.948", "Al 0 -2.381 -0.948", "Al 0 0 -2.616", "Al 0 2.478 0.959", "Al 2.146 -1.239 0.959", "Al -2.146 -1.239 0.959", "Pt -2.096 -1.21 -1.69", "Pt 2.096 -1.21 -1.69", "Pt 0 2.42 -1.69", "Pt -2.103 3.622 0.003", "Pt 2.085 -3.632 0.003", "Pt 2.103 3.622 0.003", "Pt 4.188 0.01 0.003", "Pt -2.085 -3.632 0.003", "Pt -4.188 0.01 0.003", "Pt 0 2.421 3.444", "Pt 2.096 -1.21 3.444", "Pt -2.096 -1.21 3.444", "Al -2.095 -1.209 -4.207", "Al 2.095 -1.209 -4.207", "Al 0 2.419 -4.207"]}, "Al on the Pt site": {"place in the crystal, Å": [0.0, 2.431, 0.864], "nearest atoms, from there": ["Al 0 0 -0.151", "Al 0 0 2.512", "Al -2.211 1.276 -1.02", "Al 2.211 1.276 -1.02", "Al 0 -2.553 -1.02", "Al 0 2.597 0.999", "Al 2.249 -1.299 0.999", "Al -2.249 -1.299 0.999", "Al 0 0 -2.797", "Pt -2.018 -1.165 -1.644", "Pt 2.018 -1.165 -1.644", "Pt 0 2.33 -1.644", "Pt 0 2.423 3.45", "Pt 2.099 -1.212 3.45", "Pt -2.099 -1.212 3.45", "Pt -2.113 3.651 0", "Pt 2.105 -3.655 0", "Pt 2.113 3.651 0", "Pt 4.218 0.005 0", "Pt -2.105 -3.655 0", "Pt -4.218 0.005 0", "Al -2.117 -1.222 -4.208", "Al 2.117 -1.222 -4.208", "Al 0 2.444 -4.208"]}, "Pt on the Al site 1a": {"place in the crystal, Å": [0.0, 0.0, 0.0], "nearest atoms, from there": ["Pt 0 0 0.437", "Pt 0 -2.456 -0.871", "Pt -2.127 1.228 -0.871", "Pt 2.127 1.228 -0.871", "Pt 2.266 -1.308 0.879", "Pt 0 2.616 0.879", "Pt -2.266 -1.308 0.879", "Al 2.012 1.162 1.797", "Al 0 -2.324 1.797", "Al -2.012 1.162 1.797", "Al -2.058 -1.188 -1.798", "Al 2.058 -1.188 -1.798", "Al 0 2.376 -1.798", "Al 0 -2.436 -3.355", "Al -2.109 1.218 -3.355", "Al 2.109 1.218 -3.355", "Al 2.151 -1.242 3.368", "Al 0 2.484 3.368", "Al -2.151 -1.242 3.368", "Al -2.116 3.668 -0.006", "Al 2.119 -3.666 -0.006", "Al 2.116 3.668 -0.006", "Al 4.235 -0.002 -0.006", "Al -2.119 -3.666 -0.006", "Al -4.235 -0.002 -0.006"]}, "Pt on the Al site 2d": {"place in the crystal, Å": [0.0, 2.431, 3.361], "nearest atoms, from there": ["Pt 0 0 -0.067", "Al 0 2.273 -1.476", "Al 1.969 -1.137 -1.476", "Al -1.969 -1.137 -1.476", "Pt 0 0 2.725", "Pt 0 0 -2.747", "Pt 0 2.572 1.025", "Pt 2.228 -1.286 1.025", "Pt -2.228 -1.286 1.025", "Al 0 -2.364 1.683", "Al -2.048 1.182 1.683", "Al 2.048 1.182 1.683", "Al -2.118 1.223 -3.412", "Al 2.118 1.223 -3.412", "Al 0 -2.445 -3.412", "Al -2.096 3.677 -0.001", "Al 2.137 -3.654 -0.001", "Al 2.096 3.677 -0.001", "Al 4.233 -0.023 -0.001", "Al -2.137 -3.654 -0.001", "Al -4.233 -0.023 -0.001", "Al -2.097 -1.21 3.675", "Al 2.097 -1.21 3.675", "Al 0 2.421 3.675"]}}, "run_times": ["r²SCAN relaxation of the perfect crystal (5 atoms): 20 s on 8 vCPUs (Intel Xeon).", "r²SCAN relaxations from several starts, without symmetry, in the DFT code, 8 runs (89 to 91 atoms): 575 to 796 s each on 16 vCPUs (AMD EPYC).", "r²SCAN search for lower electronic states in the DFT code, 8 runs (89 to 91 atoms): 461 to 1,071 s each on 16 vCPUs (AMD EPYC).", "PBEsol stresses of the perfect crystal, for its volume, in the DFT code (5 atoms): 37 s on 8 vCPUs (AMD EPYC).", "PBEsol search for lower electronic states in the DFT code, 8 runs (89 to 91 atoms): 169 to 420 s each on 16 vCPUs (AMD EPYC).", "RPBE stresses of the perfect crystal, for its volume, in the DFT code (5 atoms): 38 s on 8 vCPUs (AMD EPYC).", "RPBE search for lower electronic states in the DFT code, 8 runs (89 to 91 atoms): 171 to 510 s each on 16 vCPUs (AMD EPYC).", "r²SCAN relaxation, 8 runs (179 to 181 atoms): 124 to 255 s each on 16 vCPUs (AMD EPYC).", "r²SCAN residual resistivity in the DFT code, 22 runs (89 to 181 atoms): 98 to 418 s each on 16 vCPUs (AMD EPYC, Intel Xeon).", "PBEsol residual resistivity in the DFT code, 8 runs (179 to 181 atoms): 177 to 283 s each on 16 vCPUs (AMD EPYC).", "RPBE residual resistivity in the DFT code, 8 runs (179 to 181 atoms): 199 to 310 s each on 16 vCPUs (AMD EPYC).", "LAK stresses of the perfect crystal, for its volume, in the DFT code (5 atoms): 61 s on 8 vCPUs (AMD EPYC).", "LAK residual resistivity in the DFT code, 8 runs (179 to 181 atoms): 280 to 403 s each on 16 vCPUs (AMD EPYC).", "r²SCAN+SOC residual resistivity in the DFT code, 8 runs (89 to 91 atoms): 534 to 1,172 s each on 16 vCPUs (AMD EPYC).", "r²SCAN single point on the perfect supercell in the DFT code, 2 runs (90 to 180 atoms): 27 to 42 s each on 16 vCPUs (AMD EPYC).", "PBEsol single point on the perfect supercell in the DFT code (180 atoms): 39 s on 16 vCPUs (AMD EPYC).", "RPBE single point on the perfect supercell in the DFT code (180 atoms): 35 s on 16 vCPUs (AMD EPYC).", "r²SCAN stresses of the perfect crystal, for its volume, in the DFT code (5 atoms): 45 s on 8 vCPUs (AMD EPYC)."]}